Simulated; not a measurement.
{"formula": "BaMgTe2", "space_group": "Pnma", "property": "point defect", "of": {"defect": "Ba vacancy"}, "method": {"name": "HSE06 supercell at one k-point, with the atoms held where r²SCAN+rVV10 left them after a search in PBEsol, and corrected for its size", "program": "VASP 6.6.1, with our DFT code for the band gap and the permittivities, and pydefect 0.10.1 for the correction", "known_error": "This sort of defect wasn't checked systematically, but donors' levels deeper than 0.1 eV were 0.3 eV from measured ones on average, and anion vacancies' 0.5 eV; it binds localised holes less deeply than our study in r²SCAN, by up to 2 eV in the widest gaps."}, "notes": ["Charges from +2 to −2 were calculated, in a supercell of 64 atoms whose images lie 12.2 Å apart. There, at one mean-value k-point, away from Γ, VASP relaxed 36 defect structures with PBEsol, and then, with r²SCAN+rVV10, the best at each charge that the defect held. A relaxation stops, often at its first step in the second functional, once it is predicted to gain under 4 meV more in the first or 8 meV in the second, and that gain is counted. One that runs out of steps may have up to 50 meV left. The size correction (after Kumagai and Oba) uses a static permittivity of 11 to 25 by axis.", "At a charge of 0 or above, the vacancy's holes can bond the anions around it in many ways. So further starting structures brought those anions together, or moved one towards the empty site. The most promising new structures, if any, were also relaxed in r²SCAN+rVV10, and count where it finds them clearly lower. A still lower one isn't ruled out.", "Only the nearest neighbours are listed, so longer bonds may be left out.", "The remaining notes are on the crystal's structure and ground state.", "The gap in r²SCAN+rVV10 is typically 20 to 30% too narrow, by our tests.", "With spin–orbit coupling a gap in r²SCAN+rVV10 is usually too narrow, so it needn't be nearer the real one than the gap without."], "caution": "Some of these results are doubtful; see the notes after them.", "values": {"host_band_gap_eV": 1.95, "stable_charges": [2, 0, -2], "further_charges_may_be_stable": true, "transition_levels": [{"charges": "+2/0", "above_valence_band_eV": 0.36, "below_conduction_band_eV": 1.59}, {"charges": "0/-2", "above_valence_band_eV": 0.67, "below_conduction_band_eV": 1.28}]}, "structure": {"cell": {"a": 8.009, "b": 4.632, "c": 14.987}, "sites": [["Ba", "4c", 0.1248, 0.25, 0.1408], ["Mg", "4c", 0.4112, 0.25, 0.8927], ["Te", "4c", 0.1259, 0.25, 0.7535], ["Te", "4c", 0.2201, 0.25, 0.4765]], "relaxed_in": "r²SCAN+rVV10", "starting_structure": "a calculated one from the Alexandria database"}, "ground_state": {"method": "r²SCAN+rVV10", "program": "our DFT code", "energy_above_hull_meV_per_atom": 37, "magnetic_order": "none"}, "notes_on_the_results": {"notes": ["VASP then ran HSE06 on five of the defect's structures and on the perfect cell, with the atoms held. Those are the states that were stable in r²SCAN or might become so, and the hybrid hasn't tested any other charge. The valence-band top is the perfect cell's highest level, moved by r²SCAN's step from its k-point to the true top, and the gap of 1.9 eV is HSE06's by our DFT code. These values leave out spin–orbit coupling, which narrows the ground state's gap by 0.12 eV.", "As the Fermi level rises through the gap, the defect's charge goes from +2 to 0, then −2. (+2/0) lies 0.36 eV above the valence-band top and 1.59 eV below the conduction-band bottom. It takes more than one electron at once, and there the charge +1 lies at most 0.36 eV higher (which is what a free hole adds to the charge of 0), so the size of any negative U isn't known. (0/−2) lies 0.67 eV above the valence-band top and 1.28 eV below the conduction-band bottom. It takes more than one electron at once (negative U), and there the charge −1 lies 0.15 eV higher.", "Counting from the valence-band top, the study from r²SCAN+rVV10's energies, in the same gap, has (+2/0) at 0.34 eV; (0/−1) at 0.54 eV; (−1/−2) at 0.72 eV. That study's energy at a charge of −1 isn't plain r²SCAN's, whose self-interaction tends to spread a carrier. The trapped hole's energy is taken from its orbital, as calculated in the same structure without that carrier.", "At a charge of −2, its 7 nearest Te (at first 3.45 to 3.69 Å away) move by up to 0.1 Å outwards and 0.1 Å inwards. At a charge of 0, one Te atom nearby moves 1.5 Å towards the site, and then has 1 Mg at 2.78 Å, 1 Te at 2.84 Å and 1 Ba at 3.42 Å. At a charge of +2, one Te atom nearby moves 1.3 Å towards the site, and then has 1 Mg at 2.77 Å, 1 Te at 2.85 Å and 2 Ba at 3.35 to 3.81 Å, while one other Te atom moves 1.2 Å towards the site, and 4 atoms have between them formed 2 Te–Te bonds of 2.85 Å.", "With self-interaction taken out, the study in r²SCAN traps a hole 0.72 eV from the valence-band top, at a charge of −1. Methods can differ by half an eV or more on such a carrier, even on one structure.", "In the study in r²SCAN, the last hole at a charge of +2 is bound hardly more deeply, if at all, than one that traps itself in the perfect crystal, which gains 0.23 eV with its self-interaction avoided. So it may belong or pass to the host, and that charge may not be stable."]}, "run_times": {"this_property": ["Our DFT code, r²SCAN single point, 2 runs (16 atoms): 25 s (24 k-points) and 34 s (72 k-points) on 4 vCPUs (Intel Xeon).", "Our DFT code, r²SCAN single point with band energies (16 atoms, 24 k-points, bands at 86 k-points): 40 s on 4 vCPUs (Intel Xeon 6975P-C).", "Our DFT code, r²SCAN single point with band energies (16 atoms, 24 k-points, bands at 7 k-points): 5 s on 16 vCPUs (AMD EPYC).", "Our DFT code, HSE06 single point (16 atoms, 30 k-points): 90 s on 32 vCPUs (AMD EPYC).", "Our DFT code, r²SCAN single point with band energies (16 atoms, 32 k-points, bands at 4 k-points): 21 s on 4 vCPUs (AMD EPYC).", "Our DFT code, r²SCAN DFPT Γ-point phonons, permittivity and Born charges with their ground state (16 atoms, 30 k-points, further k-points of its own for the field's response): 86 s on 16 vCPUs (AMD EPYC).", "pydefect, finite-size charge corrections, 40 runs: 2 to 6 s each on 4 vCPUs, summing to 1.9 min.", "Its runs, timed or not, include those on the perfect crystal, and the semilocal search for the defect's structures."]}}